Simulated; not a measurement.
{"formula": "NbN", "space_group": "P-6m2", "property": "dilute substitutional solute", "of": {"solute": "B", "on_the_site_of": "N"}, "method": {"name": "r²SCAN supercell, relaxed in a fixed cell and corrected for its strain", "program": "dft", "known_error": "In pure non-magnetic metals, plain r²SCAN missed 22 measured heats of solution by 0.13 eV on average and up to 0.5, 32 changes of volume by 0.6 Å³ and up to 3.8, with transition metals' the worst, and 18 bindings with a vacancy by 0.07 eV and up to 0.2, and all three heats at saturation were 0.3 to 0.7 eV too high; no compound was checked."}, "notes": ["One atom of B took the place of one of N in a supercell of 64 atoms that repeats every 9.7 Å, and the atoms were relaxed in the fixed cell.", "No site between the atoms was calculated. Each relaxation kept its starting symmetry, so a lower form with less would have been missed. Zero-point motion and the entropy of vibrations are left out.", "The remaining notes are on the crystal's structure and ground state.", "A real form can lie above another if it is made at high pressure or temperature. DFT can also misrank two forms, as r²SCAN puts rutile above anatase, and hcp Co above bcc."], "structure": {"cell": {"a": 2.953, "c": 2.877}, "sites": [["Nb", "1a", 0, 0, 0], ["N", "1d", "1/3", "2/3", 0.5]], "relaxed_in": "r²SCAN", "starting_structure": "a calculated one from the Materials Project"}, "values": {"replaces": "N", "heat_of_solution_from_its_element_eV": 0.98, "chemical_potential_of_the_replaced_atom_for_that_heat_from_its_element_eV": -2.17, "heat_of_solution_at_saturation_eV": 2.19, "change_of_volume_Å3_per_solute_atom": 2.7, "strongest_binding_with_a_neighbouring_vacancy_that_is_not_rare_at_that_chemical_potential_eV": 0.42, "that_vacancy_is_of": "N"}, "ground_state": {"method": "r²SCAN", "program": "dft", "energy_above_hull_meV_per_atom": 6, "magnetic_order": "none"}, "notes_on_the_results": {"notes": ["Its heat of solution on N is 0.98 eV, counted from α-rhombohedral B (space group R-3m). That is for the growth of the host that favours the solute most, with a chemical potential, counted from the element at 0 K, of −2.17 eV for N, in equilibrium with solid Nb₂N from the Materials Project. At saturation the heat on N is 2.19 eV, with chemical potentials, counted from the elements at 0 K, of −1.21 eV for B and −2.17 eV for N, in equilibrium with solid NbB from the Materials Project. The higher that is, the less dissolves there. The other elements' sites weren't calculated, and may be cheaper.", "Relaxing moves the nearest atoms: 6 Nb by 0.01 Å outwards on average. By the cell's stress and the host's bulk modulus, each atom of B would swell the crystal by 2.7 Å³, or 25% of a mean atom's volume. No moment was put on the solute.", "Its binding energy with a vacancy of N at 2.95 Å is 0.42 eV, so they attract. There the B, which is on N, moves 0.04 Å towards the empty site. With other neighbours it is 0.28 eV for N at 2.88 Å and −0.34 eV for Nb at 2.23 Å. Each is counted from the solute and the vacancy in cells of their own, with every cell corrected for its strain. A lone vacancy takes 2.52 eV on N and 3.22 eV on Nb, in the growth for which the heat of solution is given. A kind that takes over 0.3 eV more than the cheapest is rare, and its binding doesn't count.", "The remaining notes are on the crystal's structure and ground state.", "The crystal lies 6 meV per atom above another structure of this formula, one built by analogy with a form of TaN, in space group P-62m."]}, "run_times": {"this_property": ["Choice of a supercell: 4 s on 16 vCPUs (AMD EPYC).", "r²SCAN single point, 4 runs: from 8 s (2 atoms, 6,912 k-points) to 1.8 min (64 atoms, 3×3×3 k-mesh, spin-polarised) on 4 vCPUs, summing to 2.4 min.", "r²SCAN single point, 11 runs: from 55 s (63 atoms, 3×3×3 k-mesh, spin-polarised) to 4.8 min (63 atoms, 6×6×6 k-mesh) on 16 vCPUs, summing to 26 min.", "r²SCAN relaxation in a fixed cell (64 atoms, 3×3×3 k-mesh, 4 steps): 65 s on 4 vCPUs (AMD EPYC 9R45).", "r²SCAN relaxation in a fixed cell, 11 runs (3×3×3 k-mesh): from 23 s to 78 s (both of those: 64 atoms, 4 steps) on 16 vCPUs (AMD EPYC), summing to 9.3 min.", "Together these used 9.7 vCPU-hours.", "Its runs, timed or not, include those on the perfect crystal, but not any shared ones behind its elements' energies and its competing phases."]}}